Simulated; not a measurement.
{"formula": "Ba3Hg10In", "space_group": "Immm", "property": "electric field gradients and quadrupole couplings", "method": {"name": "r²SCAN", "program": "dft", "known_error": "These runs use's own PAW data, which differ from the ground state's."}, "notes": ["The gradients are for atoms at rest. Vzz is the tensor's principal value of largest size. A coupling is the size of eQVzz/h, for the isotope's tabulated quadrupole moment Q (Stone, IAEA, INDC(NDS)-0833, 2021). A site's number counts its element's sites in the structure's order.", "Spin–orbit coupling is left out, which can move the gradients at and beside Hg and In. In our tests it moved some heavy elements' by next to nothing, and Bi's in Bi₂Se₃ by over half."], "caution": "Some of these results are doubtful; see the notes after them.", "structure": {"cell": {"a": 5.245, "b": 10.089, "c": 15.21}, "sites": [["Ba", "2a", 0, 0, 0], ["Ba", "4i", 0, 0, 0.2983], ["Hg", "4h", 0, 0.1822, 0.5], ["Hg", "8l", 0, 0.2865, 0.1422], ["Hg", "8l", 0, 0.3568, 0.3404], ["In", "2d", 0.5, 0, 0.5]], "relaxed_in": "r²SCAN", "starting_structure": "a calculated one from the Materials Project"}, "values": {"sites": {"Ba1": {"Vzz_1e21_V_per_m2": -2.88, "asymmetry": 0.23, "isotope": "137Ba", "quadrupole_coupling_size_MHz": 16.4, "highest_NQR_line_MHz": 8.29}, "Ba2": {"Vzz_1e21_V_per_m2": 1.55, "asymmetry": 0.63, "isotope": "137Ba", "quadrupole_coupling_size_MHz": 8.83, "highest_NQR_line_MHz": 4.69}, "Hg1": {"Vzz_1e21_V_per_m2": -5.89, "asymmetry": 0.38, "Vzz_axis": "along c", "isotope": "201Hg", "quadrupole_coupling_size_MHz": 55.2, "highest_NQR_line_MHz": 28.2}, "Hg2": {"Vzz_1e21_V_per_m2": 15.5, "asymmetry": 0.07, "Vzz_axis": "at 75° to its shortest bond (to Hg)", "isotope": "201Hg", "quadrupole_coupling_size_MHz": 145, "highest_NQR_line_MHz": 72.7}, "Hg3": {"Vzz_1e21_V_per_m2": 14.0, "asymmetry": 0.76, "Vzz_axis": "towards a neighbouring Hg", "isotope": "201Hg", "quadrupole_coupling_size_MHz": 131, "highest_NQR_line_MHz": 71.6}, "In": {"Vzz_1e21_V_per_m2": -9.68, "asymmetry": 0.07, "isotope": "115In", "quadrupole_coupling_size_MHz": 181, "highest_NQR_line_MHz": 30.1}}}, "ground_state": {"method": "r²SCAN", "program": "dft", "energy_above_hull_meV_per_atom": 1, "magnetic_order": "none"}, "notes_on_the_results": {"notes": ["At Hg1, a coarser mesh of k-points changes the gradient by 6%.", "At Ba1, Ba2 and In, a coarser mesh of k-points may change the gradient by up to a quarter, or by 0.04 × 10²¹ V/m² where it is small.", "We haven't compared a gradient at Hg1, Hg2 and Hg3 with measurement, so the known error doesn't cover it."]}, "run_times": {"this_property": ["r²SCAN single point with electric field gradients (14 atoms, 540 k-points): 2.0 min on 4 vCPUs (Intel Xeon).", "r²SCAN single point with electric field gradients on a coarser k-mesh as a check (14 atoms, 288 k-points): 1.9 min on 4 vCPUs (Intel Xeon).", "Together these used 16 vCPU-minutes."]}}